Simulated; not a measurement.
{"formula": "Li3VO4·8H2O", "space_group": "Pc", "property": "refractive index and optical absorption", "method": {"name": "r²SCAN+rVV10 by independent particles, moved to HSE06's gap, without excitons, local fields, phonons or spin–orbit coupling", "program": "dft", "known_error": "In our tests on three crystals of molecules or rare-gas atoms the refractive index was 6 to 9% too high, partly because their relaxed cells are denser than the measured ones."}, "notes": ["The onsets rest on HSE06's gap, which is too narrow in such crystals, and leave out excitons, which lower a real edge and so take back much of that error, or reverse it. In our two tests, that gap lay 0.3 and 0.4 eV above the measured edge of absorption.", "Coordinates of k are in the reciprocal axes of the conventional cell.", "The remaining notes are on the crystal's structure and ground state.", "In a chromate or an alkali metal's vanadate, the gap in r²SCAN+rVV10 can be too wide, as four were by 15 to 23% in our tests."], "structure": {"cell": {"a": 7.258, "b": 6.451, "c": 12.794, "beta": 112.44}, "sites": [["Li", "2a", 0, 0.049, 0], ["Li", "2a", 0.3491, 0.1542, 0.245], ["Li", "2a", 0.4805, 0.3559, 0.4433], ["V", "2a", 0.8183, 0.4516, 0.681], ["O", "2a", 0.0376, 0.3172, 0.7367], ["O", "2a", 0.0799, 0.0545, 0.1635], ["O", "2a", 0.1856, 0.1802, 0.9461], ["O", "2a", 0.3153, 0.4299, 0.5246], ["O", "2a", 0.3724, 0.4539, 0.2859], ["O", "2a", 0.4507, 0.0636, 0.4051], ["O", "2a", 0.5297, 0.0683, 0.1801], ["O", "2a", 0.6355, 0.3424, 0.7191], ["O", "2a", 0.7383, 0.4512, 0.5364], ["O", "2a", 0.7519, 0.1989, 0.9327], ["O", "2a", 0.8589, 0.3004, 0.23], ["O", "2a", 0.9631, 0.2372, 0.4522], ["H", "2a", 0.0626, 0.0874, 0.6893], ["H", "2a", 0.1215, 0.2337, 0.8673], ["H", "2a", 0.1885, 0.3539, 0.5071], ["H", "2a", 0.2514, 0.303, 0.9896], ["H", "2a", 0.2505, 0.4593, 0.7644], ["H", "2a", 0.3594, 0.0181, 0.9298], ["H", "2a", 0.4091, 0.39, 0.6002], ["H", "2a", 0.4688, 0.4692, 0.763], ["H", "2a", 0.567, 0.0285, 0.9203], ["H", "2a", 0.5715, 0.0773, 0.6881], ["H", "2a", 0.6517, 0.15, 0.1946], ["H", "2a", 0.7168, 0.2483, 0.8542], ["H", "2a", 0.7455, 0.3255, 0.9757], ["H", "2a", 0.8764, 0.3191, 0.481], ["H", "2a", 0.9185, 0.2645, 0.3699], ["H", "2a", 0.9919, 0.1454, 0.1877]], "relaxed_in": "r²SCAN+rVV10", "starting_structure": "a calculated one from the Materials Project"}, "values": {"refractive_index_at_long_wavelengths": 1.57, "electronic_permittivity": 2.45, "refractive_index_at_589_nm": 1.59, "refractive_index_at_589_nm_by_polarisation": {"nearly perpendicular to the ab plane": 1.58, "at 3° from a": 1.59, "along b": 1.59}, "birefringence_at_long_wavelengths": 0.012, "birefringence_at_589_nm": 0.012, "abbe_number": 40, "onset_of_direct_absorption_at_1_per_μm_eV": 5.72, "onset_above_band_gap_eV": 0.01, "onset_of_direct_absorption_at_10_per_μm_eV": 5.8, "direct_absorption_at_589_nm_per_μm": 0, "efficiency_of_an_ideal_solar_cell_0.5_μm_thick_by_direct_absorption_percent": 0.0}, "ground_state": {"method": "r²SCAN+rVV10", "program": "dft", "energy_above_hull_meV_per_atom": 2, "magnetic_order": "none"}, "notes_on_the_results": {"notes": ["Every transition is moved up by 1.27 eV, which makes the least direct gap 5.71 eV, as in HSE06. That is also its band gap.", "The transition across r²SCAN+rVV10's least direct gap, at the zone-boundary point k = (0, 0.5, 0), is weak: its Kane energy 2|p|²/m is 0.16 eV, as a mean over polarisations. That is summed over the 2 transitions within about 0.03 eV of the lowest. The first transition at that point whose mean Kane energy is 1 eV or more lies 0.15 eV higher. But absorption is strong just above that gap, so the transition across the least direct gap doesn't describe the edge.", "The polarisations' onsets lie close together: their spread, from where one reaches 1 per μm to where all do, is 0.05 eV.", "Up to 13 eV, the mean ε₂, smoothed by 0.1 eV, has 5 peaks, of which the lowest in energy and the most prominent are 3.8 at 6.0 eV, 1.5 at 7.4 eV, 2.6 at 8.2 eV and 2.9 at 8.8 eV."]}, "run_times": {"this_property": ["HSE06 single point with band energies (64 atoms, 12 k-points, bands at 6 k-points): 70 s on 16 vCPUs (Intel Xeon).", "r²SCAN+rVV10 single point with independent-particle optics (64 atoms, 36 k-points, 18-point k-mesh for the optics, 263 bands, k·p interpolation between the k-points): 62 s on 16 vCPUs (Intel Xeon).", "r²SCAN+rVV10 single point with independent-particle optics (64 atoms, 36 k-points, 1 k-point for the optics, 103 empty bands): 79 s on 16 vCPUs (Intel Xeon).", "Together these used 56 vCPU-minutes."]}}